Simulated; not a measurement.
{"formula": "Ti2Ni2Pd", "space_group": "P4/mbm", "property": "plasma frequency and Fermi velocity", "method": {"name": "r²SCAN", "program": "The DFT code and BoltzTraP2 26.3.1", "known_error": "In our tests on 28 metals, its plasma frequencies missed the measured ones by 13% in the median and were mostly too high, most of all in the magnets Fe and FeSn, at 1.7 and 2.6 times the measured."}, "notes": ["BoltzTraP2 interpolated the bands from 385 irreducible k-points. The sums over the Fermi surface are at 300 K, without spin–orbit coupling. The plasma frequency is Drude's, unscreened. All electrons are taken to have one mean free path λ, which isn't calculated. Correlations that make electrons heavier are left out."], "values": {"plasma_frequency_eV": 2.83, "rms_fermi_velocity_1e5_m_per_s": 2.71, "resistivity_times_mean_free_path_1e-16_ohm_m2": 18.4, "lowest_plasma_frequency_eV": 2.37, "highest_plasma_frequency_eV": 3.59, "resistivity_times_mean_free_path_along_best_axis_1e-16_ohm_m2": 11.9, "resistivity_times_mean_free_path_along_worst_axis_1e-16_ohm_m2": 25.2}, "structure": {"cell": {"a": 6.811, "c": 2.911}, "sites": [["Ti", "4g", 0.1713, 0.6713, 0], ["Ni", "4h", 0.3728, 0.8728, 0.5], ["Pd", "2b", 0, 0, 0.5]], "relaxed_in": "r²SCAN", "starting_structure": "a calculated one from the Alexandria database"}, "ground_state": {"method": "r²SCAN", "program": "dft", "energy_above_hull_meV_per_atom": 0, "magnetic_order": "none"}, "notes_on_the_results": {"notes": ["The plasma frequency is 2.37 eV in the ab plane and 3.59 along c, with a root mean square of 2.83. On their own k-mesh, these sums have 0.56 states per eV and atom at the Fermi level.", "The resistivity times λ is 25.2 × 10⁻¹⁶ Ω m² in the ab plane and 11.9 along c, with a harmonic mean of 18.4."]}, "run_times": {"this_property": ["r²SCAN single point with band energies (10 atoms, 350 k-points, bands at 69 k-points): 18 s on 4 vCPUs (AMD EPYC).", "r²SCAN single point with band energies, 4 runs (10 atoms, 350 k-points): from 8 s (bands at 160 k-points) to 14 s (bands at 385 k-points) on 16 vCPUs (AMD EPYC), summing to 43 s.", "BoltzTraP2, band interpolation and Boltzmann transport, 3 runs (10 atoms, 10 bands): from 3 s (69 irreducible k-points) to 4 s (385 irreducible k-points) on 4 vCPUs (Intel Xeon), summing to 10 s.", "Together these used 13 vCPU-minutes."]}}